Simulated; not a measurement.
{"formula": "MgHgTe2", "space_group": "P-4m2", "property": "lattice thermal conductivity", "of": {"temperature_K": 300}, "method": {"name": "the phonons' Boltzmann equation with three-phonon, four-phonon and isotope scattering, and wave-like tunnelling between branches, on forces from r²SCAN+rVV10", "program": "The DFT code, phono3py 4.13 and FourPhonon 1.3, with our own scripts for the force constants", "known_error": "In our test of r²SCAN near 300 K on 7 crystals with such strongly damped phonons, it was typically a factor of 1.4 from the measured value, and mostly too low."}, "notes": ["Mg and Hg are ordered here on sites with like surroundings, over which a real sample may mix them at random. The conductivity is the ordered model's. Scattering by disorder is left out, so the disordered alloy's may be several times lower, above all where it mixes unlike masses.", "The conductivity is a mean over directions, for the perfect lattice as it is at 0 K, whether or not that survives to this temperature.", "The force constants were fitted to the forces in 128 randomly displaced supercells, with Born charges found by perturbation theory with r²SCAN.", "The strongest bonds set the cubic forces' share, which says little of a loosely held atom.", "The carriers' medians are weighted by the heat that each mode carries, and that of the free path needn't be the product of the other two. These medians follow whichever modes still carry the heat, so more scattering can raise them.", "Branches are counted from the lowest at each wavevector.", "The phonons' mesh has 3,757 wavevectors, and a listed mode's share of the heat is that of all its equivalent wavevectors together. The modes nearest Γ also stand for the longer waves that the mesh misses, so their shares, and those of the lowest frequencies, depend on the mesh. The four-phonon rates are sampled at random, so the lifetime and share of a mode that is scattered mostly that way can be far off.", "Tunnelling between branches is in the conductivity, and is left out of the shares of the heat and of the medians.", "Wavevectors q are in the reciprocal axes of the conventional cell.", "The values leave out spin–orbit coupling.", "The remaining notes are on the crystal's structure and ground state.", "Without spin–orbit coupling, a narrow gap in r²SCAN+rVV10 of a compound of Sb, Te, Hg or Tl can be too wide as well as too narrow.", "With spin–orbit coupling a gap in r²SCAN+rVV10 is usually too narrow, so it needn't be nearer the real one than the gap without."], "caution": "Some of these results are doubtful; see the notes after them.", "values": {"conductivity_W_per_m_K": 1.2, "conductivity_by_axis_W_per_m_K": {"a": 1.3, "b": 1.3, "c": 0.95}, "isotopically_pure_conductivity_W_per_m_K": 1.2, "conductivity_in_100_nm_grains_W_per_m_K": 0.86, "conductivity_by_axis_within_one_100_nm_grain_W_per_m_K": {"a": 1.0, "b": 1.0, "c": 0.54}, "frequency_below_which_heat_is_carried_in_100_nm_grains_cm-1": {"50%": 40, "90%": 79}, "percent_of_heat_by_the_lowest_three_branches_in_100_nm_grains": 47, "lattice_thermal_diffusivity_mm2_per_s": 1.0, "isochoric_heat_capacity_MJ_per_m3_K": 1.17, "heat_carriers": {"median_free_path_nm": 11, "median_speed_km_per_s": 1.5, "median_lifetime_ps": 8.7, "percent_of_heat_capacity_that_carries_half_the_heat": 2.0}, "frequency_below_which_heat_is_carried_cm-1": {"50%": 25, "90%": 68}, "percent_of_heat_by_frequency_cm-1": {"0 to 10": 21, "10 to 20": 20, "20 to 30": 14, "30 to 40": 8, "40 to 50": 12, "50 to 60": 10, "60 to 70": 5, "70 to 80": 3, "80 to 90": 2, "over 90": 4}, "percent_of_heat_by_branch": {"1": 20, "2": 28, "3": 14, "4": 19, "5": 18, "6": 1, "7 to 12": 2}, "modes_that_carry_the_most_heat": [{"branch": 2, "at": "q = (1/17, 0, 0)", "equivalent_wavevectors": 4, "frequency_cm-1": 8, "speed_km_per_s": 1.8, "lifetime_ps": 230, "percent_of_heat": 4.0}, {"branch": 1, "at": "q = (1/17, 0, 1/13)", "equivalent_wavevectors": 8, "frequency_cm-1": 7, "speed_km_per_s": 1.2, "lifetime_ps": 250, "percent_of_heat": 3.2}, {"branch": 2, "at": "q = (1/17, 0, 1/13)", "equivalent_wavevectors": 8, "frequency_cm-1": 8, "speed_km_per_s": 1.3, "lifetime_ps": 200, "percent_of_heat": 3.1}, {"branch": 3, "at": "q = (1/17, 0, 0)", "equivalent_wavevectors": 4, "frequency_cm-1": 14, "speed_km_per_s": 3.0, "lifetime_ps": 58, "percent_of_heat": 2.8}, {"branch": 1, "at": "q = (1/17, 0, 0)", "equivalent_wavevectors": 4, "frequency_cm-1": 5, "speed_km_per_s": 1.1, "lifetime_ps": 420, "percent_of_heat": 2.7}, {"branch": 3, "at": "q = (0, 0, 1/13)", "equivalent_wavevectors": 2, "frequency_cm-1": 12, "speed_km_per_s": 2.9, "lifetime_ps": 110, "percent_of_heat": 2.3}, {"branch": 1, "at": "q = (0, 0, 1/13)", "equivalent_wavevectors": 2, "frequency_cm-1": 7, "speed_km_per_s": 1.6, "lifetime_ps": 360, "percent_of_heat": 2.3}, {"branch": 2, "at": "q = (0, 0, 1/13)", "equivalent_wavevectors": 2, "frequency_cm-1": 7, "speed_km_per_s": 1.6, "lifetime_ps": 360, "percent_of_heat": 2.3}], "heat_capacity_weighted_anharmonic_linewidth_percent_of_frequency": 4.6, "cubic_forces_at_classical_thermal_displacements_percent_of_harmonic": 26, "four_phonon_percent_of_heat_carrying_phonons_scattering": 35, "tunnelling_percent_of_conductivity": 5}, "structure": {"cell": {"a": 4.606, "c": 6.416}, "sites": [["Mg", "1a", 0, 0, 0], ["Hg", "1c", 0.5, 0.5, 0.5], ["Te", "2g", 0, 0.5, 0.2432]], "relaxed_in": "r²SCAN+rVV10", "starting_structure": "a calculated one from the Open Quantum Materials Database"}, "ground_state": {"method": "r²SCAN+rVV10", "program": "dft", "energy_above_hull_meV_per_atom": 15, "magnetic_order": "none"}, "notes_on_the_results": {"notes": ["The conductivity would be 64% higher without four-phonon scattering, and 1% lower in the relaxation-time approximation.", "Our own correction for the longest sound waves, which phono3py's mesh samples poorly, gives 11% of the conductivity.", "The grains' walls are taken to scatter every phonon. The conductivity in grains includes 0.07 W/(m K) of tunnelling, which was calculated again with the walls' scattering added to the modes' widths. The values by axis within one grain include tunnelling.", "Tunnelling isn't calculated again for the mean values without four-phonon scattering and with one isotope of each element, but is held at 0.07 W/(m K).", "By the fitted force constants, the lowest optical mode at Γ is 28 cm⁻¹, moving the atoms mostly perpendicular to c, with 56% of its kinetic energy on Te, 33% on Hg and 12% on Mg; and the lowest mode of the waves that double the cell, at M, is 11 cm⁻¹, with 78% of its kinetic energy on Hg and 22% on Te. Under 40 cm⁻¹ the fit can be off by tens of cm⁻¹, and can hide a weak instability. A mode can be low because its atoms are heavy, so these shares needn't show which atom is held most loosely.", "At 300 K its phonons are strongly damped. Heat then also shifts their frequencies, which is left out, and can change the value by a third or more.", "A separate calculation of its harmonic spectrum, by frozen waves, found no imaginary mode at its own wavevectors."]}, "run_times": {"this_property": ["Drawing of randomly displaced supercells: 1 s on 4 vCPUs (AMD EPYC).", "r²SCAN+rVV10 single point, 66 runs: from 8 s (24 atoms, 12 k-points) to 20 s (32 atoms, 18 k-points) on 16 vCPUs (AMD EPYC), summing to 13 min.", "r²SCAN+rVV10 single point, 66 runs: from 12 s (16 atoms, 2×2×2 k-mesh) to 25 s (20 atoms, 12 k-points) on 4 vCPUs (AMD EPYC), summing to 21 min.", "r²SCAN DFPT permittivity and Born charges with their ground state (4 atoms, 150 k-points, 700-point k-mesh for the density and further k-points of its own for the field's response): 96 s on 4 vCPUs (AMD EPYC).", "phono3py and FourPhonon, phonon Boltzmann transport with three-phonon scattering and randomly sampled four-phonon processes, after a fit of force constants to given forces (4 atoms, 3,757 three-phonon q-points): 1.9 min on 16 vCPUs (AMD EPYC).", "Together these used 5.4 vCPU-hours."]}}